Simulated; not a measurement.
{"formula": "CsAgYBr6", "space_group": "C2", "property": "Bader charges", "method": {"name": "r²SCAN+rVV10, with Bader's analysis of the density", "program": "our DFT code", "known_error": "In our tests on over 100 crystals, our DFT code's and VASP's mean charges of an element differed by 0.01 e in the median, and by about 0.3 e at most, in perchlorates, where our DFT code's match a calculation with all the electrons."}, "notes": ["Sites are numbered by element in the order of the structure's list, and are given only where an element's atoms differ by 0.05 e or more.", "A Bader charge is not an oxidation state: in a salt it's usually smaller, and in an alloy it also counts how the atoms share the space.", "Our own script averages the atoms' charges, and gives any maximum of the density on a bond between two like atoms of a non-metal or metalloid to those atoms.", "The remaining notes are on the crystal's structure and ground state.", "Without a U, the gap in r²SCAN+rVV10 of a compound with moments on an open d shell can be several times too narrow.", "r²SCAN+rVV10 can choose the wrong magnetic order, or give one to a crystal that really has none."], "values": {"mean_charges_e": {"Cs": 0.88, "Ag": 0.68, "Y": 2.09, "Br": -0.61}, "charges_of_unlike_sites_e": {"Br1": -0.55, "Br2": -0.71, "Br3": -0.57}, "mean_basin_volumes_Å3": {"Cs": 40.2, "Ag": 18.4, "Y": 14.9, "Br": 40.4}}, "structure": {"cell": {"a": 7.471, "b": 11.64, "c": 8.037, "beta": 95.36}, "sites": [["Cs", "2a", 0, 0, 0], ["Ag", "2b", 0, 0.3031, 0.5], ["Y", "2b", 0, 0.6541, 0.5], ["Br", "4c", 0.1256, 0.4645, 0.7021], ["Br", "4c", 0.1856, 0.787, 0.7354], ["Br", "4c", 0.1893, 0.1484, 0.6747]], "relaxed_in": "r²SCAN+rVV10", "starting_structure": "a calculated one from the Alexandria database"}, "ground_state": {"method": "r²SCAN+rVV10", "program": "our DFT code", "energy_above_hull_meV_per_atom": 81, "magnetic_order": "antiferromagnetic"}, "notes_on_the_results": {"notes": ["The basins leave out 9% of the cell, where the density is under 0.001 electrons per bohr³."]}, "run_times": {"this_property": ["Our DFT code, r²SCAN+rVV10 single point with Bader charges (18 atoms, 72 k-points, spin-polarised): 91 s on 16 vCPUs (Intel Xeon)."]}}